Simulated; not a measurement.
{"formula": "La2Al3Ge4", "space_group": "Cmce", "property": "surface energy and work function", "of": {"face": "(0 0 1)", "termination": "half a plane of Al, with Ge at 0.42 Å beneath it as cut"}, "method": {"name": "r²SCAN on a slab", "program": "dft", "known_error": "In our r²SCAN tests, work functions were 0.2 eV too low on average and up to 0.7 (37 faces of 16 crystals), and five elements' mean surface energies within 21% of measurement; compounds' are untested."}, "notes": ["The surface stress is rough: in our test on one face of a metal, it went from 0.8 to 1.9 N/m with the mesh and the thickness.", "The cut leaves half of one plane on each side, and a face that ends in a whole plane can have very different values.", "The cut breaks 14.9 Al–Ge (2.64 to 2.91 Å), 12.8 La–Al (3.45 to 3.60 Å), 12.8 La–Ge (3.20 to 3.23 Å) and 2.1 La–La (3.69 Å) bonds per nm², for the two new faces together.", "The slab is bare and stoichiometric. A learned potential (PET-OMat) chose its cut and starting positions, from which r²SCAN relaxed it. A reconstruction may have been missed, and no other thickness was tried."], "structure": {"cell": {"a": 6.177, "b": 15.17, "c": 8.002}, "sites": [["La", "8f", 0, 0.1136, 0.4169], ["Al", "4a", 0, 0, 0], ["Al", "8e", 0.25, 0.2843, 0.25], ["Ge", "8e", 0.25, 0.4505, 0.25], ["Ge", "8f", 0, 0.1878, 0.053]], "relaxed_in": "r²SCAN", "starting_structure": "a calculated one from the Materials Project", "slab": {"atoms": 72, "thickness_A": 16.0, "surface_cell": {"a": 6.18, "b": 15.17, "gamma": 90.0}}}, "values": {"surface_energy_J_per_m2": 0.85, "work_function_eV": 3.8, "tensile_surface_stress_averaged_over_directions_N_per_m": 1.5, "outer_atoms_move_out_from_slab_middle_A": {"Al": -0.16}}, "ground_state": {"method": "r²SCAN", "program": "dft", "energy_above_hull_meV_per_atom": 41, "magnetic_order": "none"}, "notes_on_the_results": {"notes": ["Another cut of this face gives 0.87 J/m², as the mean of its two sides."]}, "run_times": {"this_property": ["The learned potential PET-OMat, first guess at the structure, which DFT may not use (18 atoms): 8 s on 4 vCPUs (AMD EPYC).", "The learned potential PET-OMat, screening and relaxations of candidate slabs, 3 runs (at most 112 atoms): from 70 s (1 face) to 5.0 min (14 faces) on 16 vCPUs, summing to 7.9 min.", "r²SCAN relaxation in a fixed cell, 5 runs (cell with vacuum): from 39 s (36 atoms, 30 k-points, 5 steps) to 2.5 min (90 atoms, 12 k-points, 6 steps) on 16 vCPUs (AMD EPYC), summing to 7.8 min.", "r²SCAN single point, 9 runs: from 24 s (18 atoms, 567 k-points) to 2.5 min (90 atoms, 24 k-points, cell with vacuum) on 16 vCPUs (AMD EPYC), summing to 11 min.", "Together these used 7.0 vCPU-hours.", "These runs were for 5 cuts of its faces together."]}}